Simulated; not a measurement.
{"material": "amorphous Ta₀.₈B₀.₂O₂.₃ on Si₃Ge", "family": "amorphous insulators on silicon, germanium and other cubic channels", "design": {"channel": "Si3Ge", "host": "Ta", "guest": "B", "share": 0.2, "nitrogen": 0}, "what": "one periodic stack of amorphous Ta₀.₈B₀.₂O₂.₃ and Si₃Ge(001), with two interfaces", "formula": "Ta27B7Ge24O94Si64", "method": "A stack is periodic, with two abrupt interfaces on Si₃Ge(001), and has no native oxide, interlayer, hydrogen or fixed charge. The insulator has just enough extra anions to take the electrons of the faces' cut bonds. The channel is an unstrained, ordered cell of eight atoms, and not a random alloy. The insulator was melted and quenched between the faces by the learned potential PET-MAD, with every mass set to 25 u, under restraints that keep the channel whole, its back bonds free of anions, the anions apart and the film unpolarised. Then r²SCAN relaxed it for up to about eight steps at one k-point, with the channel's inner planes held, and lined up the two sides by the potentials at their atoms. The insulator's edges are medians over 6 cells of the glass alone, which PET-MAD quenched and r²SCAN relaxed. They are from PBE0 with 1/ε∞ of exact exchange, in one snapshot of PET-MAD's zero-point and 300 K vibrations. The channel's edges are HSE06's at r²SCAN's lattice, with the valence edge raised as spin–orbit coupling raises r²SCAN's. The code is our DFT code, but for the channel's lattice and spin–orbit shift and the glass's ε∞, which are VASP's.", "check_against_measurements": {"summary": "This method failed its check, against internal photoemission from one group on 12 channels and photoemission from seven groups on silicon. Between channels, a change in the insulator's conduction edge over the channel's valence edge was 0.68 eV off (root mean square), where 0.5 was allowed and predicting no change gives 0.70. A change of insulator was 0.69 eV off for electrons, against 0.64, and 0.87 for holes, against 0.92. Without silica, both were about twice as far off as predicting no change. Against internal photoemission, the conduction edges of insulators other than silica lay 0.5 eV too low on silicon, on average, and 0.5 eV too high on germanium. Barriers for holes were 0.7 eV too high on average, and Al₂O₃'s and HfO₂'s on silicon 0.9 to 2.3 eV too high. Nine of the alloy channels weren't compared, SiGe among them. The channel's gap, which the barrier for electrons subtracts, is unchecked, as are the density, the permittivity and the bonds.", "properties": {}}, "caveats": ["The potential feels no long-range field, and it sets where the ions near the interface end up, and so the interface's dipole. Melting eight pairs again in r²SCAN moved their mean barriers by up to 0.7 eV, and the standard errors leave that out.", "A stack has a gap if r²SCAN gives it over 0.3 eV at its one k-point. The others are averaged in, and the mean is unsound if they are the majority.", "By our own rule, a cell is partly crystallised if its cations' strongest Bragg peak is over half a perfect crystal's. Glassy ones have 0.15 to 0.4 of it, and some lie between.", "The hybrid's gaps of these glasses can miss those of real films by about 2 eV either way. Silica's is 9.9 eV against a measured 8.9 (Afanas'ev and Stesmans, 2000)."], "against_photoemission": "This very pair wasn't compared. In the check's Ta₂O₅ on Si, the barrier for holes is 0.53 eV above one group's measured value. This design may miss by another amount.", "this_stack": {"electron_barrier_ev": 0.765, "hole_barrier_ev": 4.174, "r2scan_gap_at_one_k_point_ev": 0.729}, "mean_of_all_stacks": {"electron_barrier_ev": 0.693, "hole_barrier_ev": 4.24, "percent_with_a_gap": 80.0}, "partly_crystallised": false, "strongest_bragg_peak_of_the_cations": 0.233, "mean_atom_of_the_channel_faces": {"bonds_to_insulator_anions": 2.062, "bonds_to_insulator_cations": 0.0, "bonds_along_the_face": 0.0, "share_with_under_four_bonds": 0.0}, "largest_force_left_ev_angstrom": 0.182, "quench_ps": 14.1, "structure_from_learned_potential": {"lattice_angstrom": [[10.99, 0.0, 0.0], [0.0, 10.99, 0.0], [0.0, 0.0, 31.824]], "sites_fractional": [["Si", 0.0168, 0.0318, 0.4329], ["Si", 0.2357, 0.2198, 0.4324], ["Si", 0.9749, 0.4719, 0.4301], ["Si", 0.2751, 0.7759, 0.4358], ["Si", 0.4824, 0.9817, 0.4316], ["Si", 0.7823, 0.258, 0.4309], ["Si", 0.5201, 0.514, 0.4327], ["Si", 0.7444, 0.6976, 0.4378], ["Ge", 0.1288, 0.3687, 0.3911], ["Si", 0.3771, 0.1205, 0.3877], ["Ge", 0.1191, 0.8717, 0.3938], ["Si", 0.3785, 0.6286, 0.3921], ["Ge", 0.625, 0.3643, 0.3916], ["Si", 0.8871, 0.1303, 0.3848], ["Ge", 0.638, 0.8656, 0.3964], ["Si", 0.8757, 0.6146, 0.3867], ["Si", 0.0057, 0.2547, 0.3433], ["Ge", 0.2459, 0.9956, 0.3459], ["Si", 0.9987, 0.7486, 0.347], ["Ge", 0.2526, 0.5028, 0.3477], ["Si", 0.4986, 0.2481, 0.3459], ["Ge", 0.752, 0.9982, 0.3475], ["Si", 0.5044, 0.7515, 0.3478], ["Ge", 0.745, 0.4941, 0.3447], ["Si", 0.1236, 0.1264, 0.3022], ["Si", 0.3764, 0.3736, 0.3022], ["Si", 0.1236, 0.6264, 0.3022], ["Si", 0.3764, 0.8736, 0.3022], ["Si", 0.6236, 0.1264, 0.3022], ["Si", 0.8764, 0.3736, 0.3022], ["Si", 0.6236, 0.6264, 0.3022], ["Si", 0.8764, 0.8736, 0.3022], ["Si", 0.9986, 0.0014, 0.26], ["Si", 0.2514, 0.2486, 0.26], ["Si", 0.9986, 0.5014, 0.26], ["Si", 0.2514, 0.7486, 0.26], ["Si", 0.4986, 0.0014, 0.26], ["Si", 0.7514, 0.2486, 0.26], ["Si", 0.4986, 0.5014, 0.26], ["Si", 0.7514, 0.7486, 0.26], ["Ge", 0.1236, 0.3736, 0.2168], ["Si", 0.3764, 0.1264, 0.2168], ["Ge", 0.1236, 0.8736, 0.2168], ["Si", 0.3764, 0.6264, 0.2168], ["Ge", 0.6236, 0.3736, 0.2168], ["Si", 0.8764, 0.1264, 0.2168], ["Ge", 0.6236, 0.8736, 0.2168], ["Si", 0.8764, 0.6264, 0.2168], ["Si", 0.9986, 0.2486, 0.1727], ["Ge", 0.2514, 0.0014, 0.1727], ["Si", 0.9986, 0.7486, 0.1727], ["Ge", 0.2514, 0.5014, 0.1727], ["Si", 0.4986, 0.2486, 0.1727], ["Ge", 0.7514, 0.0014, 0.1727], ["Si", 0.4986, 0.7486, 0.1727], ["Ge", 0.7514, 0.5014, 0.1727], ["Si", 0.1236, 0.1264, 0.1295], ["Si", 0.3764, 0.3736, 0.1295], ["Si", 0.1236, 0.6264, 0.1295], ["Si", 0.3764, 0.8736, 0.1295], ["Si", 0.6236, 0.1264, 0.1295], ["Si", 0.8764, 0.3736, 0.1295], ["Si", 0.6236, 0.6264, 0.1295], ["Si", 0.8764, 0.8736, 0.1295], ["Si", 0.0037, 0.9996, 0.0894], ["Si", 0.2461, 0.2546, 0.0871], ["Si", 0.9953, 0.5058, 0.0871], ["Si", 0.245, 0.7545, 0.088], ["Si", 0.504, 0.9983, 0.087], ["Si", 0.7453, 0.2492, 0.0869], ["Si", 0.4968, 0.5006, 0.0856], ["Si", 0.7486, 0.7486, 0.0865], ["Ge", 0.1215, 0.3863, 0.0429], ["Si", 0.3679, 0.1197, 0.049], ["Ge", 0.1004, 0.8577, 0.0441], ["Si", 0.3711, 0.6333, 0.0456], ["Ge", 0.6099, 0.363, 0.0414], ["Si", 0.8821, 0.1257, 0.0488], ["Ge", 0.6248, 0.8667, 0.0405], ["Si", 0.8681, 0.6247, 0.0426], ["Si", 0.9754, 0.2714, 0.0065], ["Ge", 0.2557, 0.9754, 0.0066], ["Si", 0.9701, 0.7214, 0.9876], ["Ge", 0.2161, 0.5529, 0.9989], ["Si", 0.4665, 0.2432, 0.0017], ["Ge", 0.7972, 0.9691, 0.0036], ["Si", 0.4692, 0.7663, 0.9998], ["Ge", 0.7574, 0.4744, 0.9984], ["O", 0.8548, 0.6103, 0.8762], ["Ta", 0.6116, 0.0814, 0.9215], ["O", 0.3507, 0.794, 0.6381], ["Ta", 0.243, 0.7492, 0.7928], ["O", 0.876, 0.5609, 0.7942], ["B", 0.5556, 0.0966, 0.5119], ["B", 0.5006, 0.8047, 0.7477], ["O", 0.7476, 0.7608, 0.9149], ["O", 0.5163, 0.4172, 0.5584], ["O", 0.9986, 0.7595, 0.5387], ["Ta", 0.3125, 0.1562, 0.7574], ["O", 0.602, 0.8676, 0.7615], ["O", 0.4952, 0.7493, 0.7097], ["O", 0.236, 0.8761, 0.8286], ["O", 0.6267, 0.5726, 0.7877], ["Ta", 0.1743, 0.4384, 0.6954], ["B", 0.7986, 0.5379, 0.5996], ["O", 0.5822, 0.9178, 0.9328], ["O", 0.2727, 0.5344, 0.9459], ["O", 0.0025, 0.013, 0.9138], ["O", 0.8718, 0.3617, 0.989], ["O", 0.0093, 0.2283, 0.8809], ["O", 0.6246, 0.6125, 0.4464], ["Ta", 0.4605, 0.3669, 0.7161], ["O", 0.2801, 0.3022, 0.7142], ["O", 0.8638, 0.6085, 0.6281], ["O", 0.4648, 0.455, 0.4758], ["O", 0.5156, 0.3778, 0.9201], ["O", 0.9368, 0.0031, 0.4736], ["O", 0.7349, 0.0741, 0.7825], ["Ta", 0.3551, 0.9905, 0.8548], ["O", 0.2042, 0.0468, 0.7341], ["O", 0.9168, 0.6502, 0.9455], ["B", 0.8348, 0.6678, 0.9141], ["Ta", 0.9108, 0.6416, 0.6836], ["O", 0.8207, 0.6906, 0.4818], ["O", 0.0851, 0.4279, 0.8345], ["O", 0.6199, 0.4125, 0.7285], ["O", 0.0526, 0.5175, 0.5564], ["O", 0.3829, 0.5486, 0.6146], ["O", 0.7173, 0.4535, 0.6131], ["Ta", 0.5427, 0.4613, 0.6134], ["Ta", 0.2402, 0.4339, 0.8071], ["O", 0.3796, 0.879, 0.4417], ["Ta", 0.1235, 0.1379, 0.9215], ["O", 0.5789, 0.6189, 0.6429], ["O", 0.2376, 0.2619, 0.7962], ["O", 0.8465, 0.2347, 0.7034], ["Ta", 0.5024, 0.5176, 0.823], ["O", 0.3579, 0.5247, 0.6974], ["B", 0.2603, 0.7353, 0.5254], ["O", 0.2345, 0.7457, 0.4836], ["O", 0.4916, 0.0838, 0.8789], ["O", 0.5303, 0.618, 0.8718], ["O", 0.5926, 0.8464, 0.8458], ["O", 0.1323, 0.12, 0.4458], ["O", 0.8119, 0.5592, 0.5575], ["O", 0.8955, 0.1832, 0.5445], ["O", 0.0642, 0.5778, 0.6939], ["Ta", 0.6793, 0.3858, 0.8986], ["O", 0.535, 0.1519, 0.9679], ["O", 0.5952, 0.3917, 0.8443], ["O", 0.0158, 0.5401, 0.4734], ["Ta", 0.3443, 0.3978, 0.9214], ["O", 0.1584, 0.8007, 0.7431], ["O", 0.2302, 0.0779, 0.8742], ["O", 0.8293, 0.3332, 0.7785], ["O", 0.3846, 0.0562, 0.7995], ["O", 0.8728, 0.3712, 0.4447], ["Ta", 0.0841, 0.9228, 0.7103], ["O", 0.039, 0.3283, 0.6985], ["Ta", 0.9358, 0.6137, 0.5205], ["Ta", 0.9274, 0.69, 0.8294], ["O", 0.4689, 0.1996, 0.7337], ["O", 0.2789, 0.6226, 0.5414], ["O", 0.6507, 0.0586, 0.5345], ["O", 0.112, 0.6746, 0.9864], ["O", 0.4965, 0.3519, 0.6561], ["O", 0.5161, 0.0403, 0.4762], ["Ta", 0.4265, 0.6618, 0.6633], ["Ta", 0.8635, 0.9209, 0.908], ["O", 0.861, 0.45, 0.702], ["O", 0.7106, 0.2265, 0.911], ["O", 0.9076, 0.861, 0.9752], ["O", 0.7824, 0.6427, 0.723], ["O", 0.825, 0.3854, 0.8638], ["O", 0.723, 0.4948, 0.9429], ["Ta", 0.8647, 0.1562, 0.7569], ["O", 0.9557, 0.0252, 0.7321], ["O", 0.2252, 0.0459, 0.9577], ["O", 0.487, 0.1965, 0.5249], ["O", 0.7474, 0.176, 0.4704], ["O", 0.0413, 0.2032, 0.9686], ["O", 0.1837, 0.4355, 0.6366], ["O", 0.1806, 0.4897, 0.7565], ["O", 0.1625, 0.9315, 0.6593], ["Ta", 0.1926, 0.8283, 0.6084], ["O", 0.3257, 0.6036, 0.8134], ["O", 0.7725, 0.0312, 0.9519], ["O", 0.0407, 0.9009, 0.5914], ["O", 0.0911, 0.6791, 0.816], ["O", 0.3729, 0.8729, 0.9897], ["O", 0.9804, 0.1745, 0.7995], ["O", 0.4177, 0.4207, 0.777], ["B", 0.9631, 0.8673, 0.5602], ["O", 0.5108, 0.6989, 0.9563], ["Ta", 0.4054, 0.3422, 0.5162], ["Ta", 0.2049, 0.5133, 0.5815], ["Ta", 0.5428, 0.7708, 0.9018], ["O", 0.8304, 0.8129, 0.8006], ["O", 0.8612, 0.9242, 0.5498], ["Ta", 0.9557, 0.3156, 0.8366], ["O", 0.1504, 0.6714, 0.6139], ["O", 0.9623, 0.8042, 0.6894], ["O", 0.2243, 0.2837, 0.9149], ["O", 0.3501, 0.429, 0.8599], ["O", 0.3689, 0.3329, 0.9803], ["O", 0.2598, 0.8342, 0.5527], ["O", 0.9501, 0.8211, 0.8711], ["B", 0.9154, 0.3377, 0.699], ["Ta", 0.7597, 0.4925, 0.7553], ["O", 0.758, 0.9954, 0.8685], ["Ta", 0.8219, 0.0705, 0.5166], ["Ta", 0.6986, 0.9157, 0.808], ["O", 0.3938, 0.846, 0.8889], ["O", 0.4008, 0.798, 0.7728], ["O", 0.2773, 0.3759, 0.5541], ["O", 0.2971, 0.2748, 0.4745]]}, "structure_after_r2scan": {"lattice_angstrom": [[10.99, 0.0, 0.0], [0.0, 10.99, 0.0], [0.0, 0.0, 31.824]], "sites_fractional": [["Si", 0.0146, 0.0347, 0.431], ["Si", 0.2312, 0.2225, 0.4301], ["Si", 0.9737, 0.4761, 0.4277], ["Si", 0.2775, 0.7784, 0.4332], ["Si", 0.4859, 0.9804, 0.4316], ["Si", 0.7824, 0.2632, 0.4288], ["Si", 0.521, 0.5176, 0.4314], ["Si", 0.7426, 0.7023, 0.4347], ["Ge", 0.1277, 0.372, 0.39], ["Si", 0.3794, 0.1224, 0.3892], ["Ge", 0.1168, 0.872, 0.3941], ["Si", 0.3795, 0.6305, 0.3912], ["Ge", 0.6225, 0.3656, 0.3914], ["Si", 0.8858, 0.133, 0.3838], ["Ge", 0.6371, 0.8675, 0.3951], ["Si", 0.8747, 0.6176, 0.3852], ["Si", 0.0056, 0.2554, 0.3425], ["Ge", 0.2473, 0.9969, 0.3465], ["Si", 0.9995, 0.7496, 0.346], ["Ge", 0.2539, 0.5042, 0.3466], ["Si", 0.4979, 0.2477, 0.3455], ["Ge", 0.7523, 0.9995, 0.3465], ["Si", 0.5051, 0.7517, 0.3468], ["Ge", 0.7445, 0.494, 0.3441], ["Si", 0.1236, 0.1264, 0.3022], ["Si", 0.3764, 0.3736, 0.3022], ["Si", 0.1236, 0.6264, 0.3022], ["Si", 0.3764, 0.8736, 0.3022], ["Si", 0.6236, 0.1264, 0.3022], ["Si", 0.8764, 0.3736, 0.3022], ["Si", 0.6236, 0.6264, 0.3022], ["Si", 0.8764, 0.8736, 0.3022], ["Si", 0.9986, 0.0014, 0.26], ["Si", 0.2514, 0.2486, 0.26], ["Si", 0.9986, 0.5014, 0.26], ["Si", 0.2514, 0.7486, 0.26], ["Si", 0.4986, 0.0014, 0.26], ["Si", 0.7514, 0.2486, 0.26], ["Si", 0.4986, 0.5014, 0.26], ["Si", 0.7514, 0.7486, 0.26], ["Ge", 0.1236, 0.3736, 0.2168], ["Si", 0.3764, 0.1264, 0.2168], ["Ge", 0.1236, 0.8736, 0.2168], ["Si", 0.3764, 0.6264, 0.2168], ["Ge", 0.6236, 0.3736, 0.2168], ["Si", 0.8764, 0.1264, 0.2168], ["Ge", 0.6236, 0.8736, 0.2168], ["Si", 0.8764, 0.6264, 0.2168], ["Si", 0.9986, 0.2486, 0.1727], ["Ge", 0.2514, 0.0014, 0.1727], ["Si", 0.9986, 0.7486, 0.1727], ["Ge", 0.2514, 0.5014, 0.1727], ["Si", 0.4986, 0.2486, 0.1727], ["Ge", 0.7514, 0.0014, 0.1727], ["Si", 0.4986, 0.7486, 0.1727], ["Ge", 0.7514, 0.5014, 0.1727], ["Si", 0.1236, 0.1264, 0.1295], ["Si", 0.3764, 0.3736, 0.1295], ["Si", 0.1236, 0.6264, 0.1295], ["Si", 0.3764, 0.8736, 0.1295], ["Si", 0.6236, 0.1264, 0.1295], ["Si", 0.8764, 0.3736, 0.1295], ["Si", 0.6236, 0.6264, 0.1295], ["Si", 0.8764, 0.8736, 0.1295], ["Si", 0.0046, 0.9986, 0.0885], ["Si", 0.2453, 0.2554, 0.0871], ["Si", 0.9976, 0.5037, 0.0863], ["Si", 0.2443, 0.7542, 0.0875], ["Si", 0.5045, 0.9986, 0.087], ["Si", 0.7482, 0.2476, 0.0863], ["Si", 0.4967, 0.5013, 0.086], ["Si", 0.7493, 0.7476, 0.0861], ["Ge", 0.1234, 0.3846, 0.0404], ["Si", 0.3668, 0.1199, 0.0494], ["Ge", 0.1002, 0.8573, 0.0423], ["Si", 0.3701, 0.6318, 0.045], ["Ge", 0.6135, 0.367, 0.0422], ["Si", 0.8875, 0.1272, 0.0466], ["Ge", 0.6266, 0.8689, 0.0398], ["Si", 0.8708, 0.6247, 0.0421], ["Si", 0.9791, 0.2711, 0.0023], ["Ge", 0.2568, 0.9763, 0.0074], ["Si", 0.9721, 0.7235, 0.9876], ["Ge", 0.2176, 0.5527, 0.9968], ["Si", 0.471, 0.2465, 0.0054], ["Ge", 0.7981, 0.9724, 0.0027], ["Si", 0.4678, 0.7691, 0.0012], ["Ge", 0.7625, 0.4738, 0.9988], ["O", 0.8458, 0.6094, 0.8761], ["Ta", 0.6104, 0.0949, 0.9237], ["O", 0.3669, 0.8004, 0.6317], ["Ta", 0.2508, 0.7394, 0.7867], ["O", 0.883, 0.5578, 0.7964], ["B", 0.5613, 0.0972, 0.5098], ["B", 0.5144, 0.7943, 0.7414], ["O", 0.7427, 0.766, 0.913], ["O", 0.5208, 0.3995, 0.5566], ["O", 0.0058, 0.776, 0.5329], ["Ta", 0.3255, 0.1622, 0.7557], ["O", 0.6055, 0.8606, 0.7605], ["O", 0.5249, 0.7541, 0.7012], ["O", 0.2694, 0.8688, 0.8206], ["O", 0.6358, 0.5846, 0.784], ["Ta", 0.1915, 0.4587, 0.6956], ["B", 0.8071, 0.5468, 0.5969], ["O", 0.5841, 0.9283, 0.9319], ["O", 0.2798, 0.5273, 0.9441], ["O", 0.002, 0.0225, 0.9092], ["O", 0.8703, 0.3576, 0.9857], ["O", 0.039, 0.2302, 0.8731], ["O", 0.6264, 0.614, 0.4459], ["Ta", 0.4738, 0.3767, 0.7138], ["O", 0.2934, 0.3205, 0.7137], ["O", 0.8709, 0.612, 0.6272], ["O", 0.4649, 0.458, 0.4748], ["O", 0.5294, 0.3716, 0.9171], ["O", 0.9328, 0.0089, 0.4719], ["O", 0.741, 0.0715, 0.7788], ["Ta", 0.3741, 0.9839, 0.8535], ["O", 0.2157, 0.0592, 0.7298], ["O", 0.9087, 0.6548, 0.9456], ["B", 0.829, 0.6707, 0.9138], ["Ta", 0.9219, 0.6523, 0.6818], ["O", 0.8216, 0.7024, 0.4789], ["O", 0.0978, 0.4382, 0.8299], ["O", 0.6339, 0.421, 0.7268], ["O", 0.0604, 0.5322, 0.5539], ["O", 0.3951, 0.5473, 0.6107], ["O", 0.729, 0.4559, 0.6073], ["Ta", 0.5536, 0.4592, 0.609], ["Ta", 0.2578, 0.4415, 0.8068], ["O", 0.3775, 0.8843, 0.4423], ["Ta", 0.135, 0.1358, 0.9182], ["O", 0.5927, 0.6252, 0.6329], ["O", 0.2494, 0.2719, 0.7934], ["O", 0.8683, 0.2443, 0.701], ["Ta", 0.5156, 0.5319, 0.8213], ["O", 0.376, 0.5362, 0.6935], ["B", 0.2682, 0.736, 0.522], ["O", 0.237, 0.7391, 0.4806], ["O", 0.4871, 0.0979, 0.8826], ["O", 0.5458, 0.6423, 0.8667], ["O", 0.5617, 0.8905, 0.843], ["O", 0.1301, 0.122, 0.4445], ["O", 0.8202, 0.5785, 0.5556], ["O", 0.9072, 0.1951, 0.5408], ["O", 0.0759, 0.5933, 0.6944], ["Ta", 0.6949, 0.3885, 0.8973], ["O", 0.5477, 0.1572, 0.9727], ["O", 0.6157, 0.4122, 0.8435], ["O", 0.0155, 0.547, 0.4709], ["Ta", 0.358, 0.3927, 0.9206], ["O", 0.1676, 0.8115, 0.7382], ["O", 0.2385, 0.0579, 0.8727], ["O", 0.8379, 0.3372, 0.7755], ["O", 0.3947, 0.0649, 0.7977], ["O", 0.8714, 0.3771, 0.4428], ["Ta", 0.0967, 0.9331, 0.7062], ["O", 0.0579, 0.3473, 0.7027], ["Ta", 0.9398, 0.6294, 0.5166], ["Ta", 0.9288, 0.6941, 0.831], ["O", 0.4789, 0.2092, 0.7308], ["O", 0.2908, 0.6253, 0.5397], ["O", 0.6549, 0.0812, 0.5362], ["O", 0.1104, 0.6666, 0.9807], ["O", 0.513, 0.357, 0.6544], ["O", 0.5412, 0.02, 0.4767], ["Ta", 0.4451, 0.6698, 0.6564], ["Ta", 0.8677, 0.925, 0.9077], ["O", 0.875, 0.4607, 0.7013], ["O", 0.7184, 0.2235, 0.9058], ["O", 0.9064, 0.8641, 0.9735], ["O", 0.8002, 0.6541, 0.7236], ["O", 0.8448, 0.3775, 0.8641], ["O", 0.7244, 0.4961, 0.9429], ["Ta", 0.8718, 0.1589, 0.7536], ["O", 0.9646, 0.0307, 0.7283], ["O", 0.2211, 0.0439, 0.9578], ["O", 0.4773, 0.1908, 0.5156], ["O", 0.7474, 0.1838, 0.4692], ["O", 0.0452, 0.2158, 0.9615], ["O", 0.1898, 0.4527, 0.6368], ["O", 0.2092, 0.5246, 0.7566], ["O", 0.1761, 0.9405, 0.6552], ["Ta", 0.2056, 0.8398, 0.6037], ["O", 0.3367, 0.61, 0.8171], ["O", 0.7745, 0.0354, 0.9501], ["O", 0.0561, 0.9146, 0.5855], ["O", 0.09, 0.6977, 0.8117], ["O", 0.3719, 0.8735, 0.9885], ["O", 0.9887, 0.1777, 0.7949], ["O", 0.434, 0.4328, 0.7753], ["B", 0.9723, 0.8817, 0.556], ["O", 0.5124, 0.7039, 0.9566], ["Ta", 0.4018, 0.3416, 0.5126], ["Ta", 0.2106, 0.5205, 0.5793], ["Ta", 0.5439, 0.7797, 0.9045], ["O", 0.8196, 0.8075, 0.8055], ["O", 0.8667, 0.9365, 0.5489], ["Ta", 0.9713, 0.3201, 0.8323], ["O", 0.1589, 0.685, 0.6104], ["O", 0.973, 0.8151, 0.6843], ["O", 0.2474, 0.272, 0.911], ["O", 0.3658, 0.4301, 0.8579], ["O", 0.3798, 0.332, 0.9788], ["O", 0.2713, 0.8376, 0.5479], ["O", 0.9581, 0.8117, 0.8757], ["B", 0.9342, 0.3502, 0.7001], ["Ta", 0.7722, 0.5016, 0.7542], ["O", 0.7681, 0.9864, 0.8644], ["Ta", 0.8252, 0.0836, 0.5154], ["Ta", 0.6932, 0.9232, 0.8074], ["O", 0.3906, 0.8471, 0.8925], ["O", 0.4084, 0.7676, 0.7614], ["O", 0.2782, 0.3799, 0.5528], ["O", 0.2859, 0.2862, 0.4722]]}, "definitions": "The barrier for holes is the channel's valence edge less the insulator's, and that for electrons is the insulator's conduction edge less the channel's. By our own rule, the glass's valence edge passes over one filled level for every 20 anions, which in oxides usually puts it 0.2 to 0.7 eV under the highest, and with nitrogen can put it further. Its conduction edge passes over up to as many empty levels that are spread over fewer than ten atoms.", "run_times": ["r²SCAN and HSE06 on the channel's crystal in our DFT code (8 atoms): 120 s on 16 vCPUs (Intel Xeon).", "melt, quench and vibrations of the glass with PET-MAD, 6 runs (99 atoms): 1,955 to 2,280 s each on 4 vCPUs (AMD EPYC).", "r²SCAN relaxation of the glass in our DFT code, 6 runs (99 atoms): 195 to 463 s each on 16 vCPUs (AMD EPYC).", "levels of the glass in our DFT code, once with HSE06 and twice with dielectric-dependent PBE0, 6 runs (99 atoms): 195 to 840 s each on 16 vCPUs (AMD EPYC, Intel Xeon).", "melt and quench of the insulator on the channel with PET-MAD, 10 runs (216 atoms): 594 to 1,890 s each on 16 vCPUs (AMD EPYC, Intel Xeon).", "r²SCAN relaxation of the stack in our DFT code, 10 runs (216 atoms): 143 to 432 s each on 16 vCPUs (AMD EPYC, Intel Xeon)."]}